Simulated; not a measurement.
{"material": "amorphous SiO₂/largely crystalline HfO₂ with an oxide layer of 50% Yb and 50% Zr, at 3.6×10¹⁴ cations/cm²", "family": "thinner and thicker dipole layers between amorphous silica and largely crystalline hafnia", "design": {"dopant": "Zr", "codopant": "Yb", "share": 50, "cations": 4}, "added_cations_1e14_per_cm2": {"Yb": 1.81, "Zr": 1.81}, "method": "Learned potentials made this structure. NEP89 quenched the two films, and PET-MAD relaxed them, and then, with every mass set to 25 u, melted the middle of the stack at 5000 K, held it at 3200 K for 4.5 ps, cooled it to 1400 K in 9 ps and then to 100 K, and relaxed it. r²SCAN in VASP at 420 eV (PAW, Γ point, dipole correction) then relaxed it for up to 12 steps, towards 0.12 eV/Å. Atoms tagged 0 stayed where the potentials put them, and those tagged 2 moved as one body. A threshold shift is the vacuum step of a blank, which is the same stack with a layer of HfO₂, less this stack's. The learned potential is poor for open 4f shells, so it melted Lu in place of Yb, and only the DFT relaxation tells the two apart. There Yb is trivalent, with its 4f electrons held in the core, so their levels are left out of the gap. Our DFT code has no PAW file of Eu, Gd or Yb with 4f in the core, so VASP calculated these cells. The undoped ones are our DFT code's. The blank's layer has as many cations as this one. What HSE06 adds to the blank is taken from a blank with eight. No cell was tested for whether bonds still join the silica to the hafnia.", "check_against_measurements": "At this dose the method failed its check. With La, Al and Y, mean shifts from the blank were 0.165 V off, where predicting no shift gives 0.166, though the three came out in the measured order. From the stack with no layer, which wasn't the check's zero, they were 0.05 V off. The measured values were interpolated or scaled from other doses, and the other elements and quantities are unchecked at this one. No measured shift was compared for Yb. No measured shift was compared for Zr.", "limits": "There is no silicon channel, gate metal or fixed charge, and the layer was put at the interface by hand. The potentials have no explicit long-range electrostatics. PET-MAD's energies favour large dipoles more than r²SCAN's do, so it probably exaggerates differences between layers. The slab's free faces can set its gap. The melt's height is fixed by an assumed volume for each oxide, which the added thickness mostly repeats.", "note": "This is one small glass. Its step scatters from glass to glass by 0.6 to 1.2 V, depending on the layer, so only the mean of many is a prediction. A state's shares are of its weight inside VASP's PAW spheres, and another division would give other shares.", "zero_of_the_shifts": "The blank only adds HfO₂ to HfO₂, which should shift nothing, yet its vacuum step lies 0.21 ± 0.05 V from that of the stack with no layer, for an unknown cause. So the zero of these shifts is unsure by about that much, and those from the blank were mostly more negative than the measured ones. This layer's mean shift is negative from the blank and positive from the stack with no layer, so the calculation doesn't show which way it moves a threshold.", "threshold_shift_of_all_cells_V": {"mean": -0.121, "standard_error": 0.069, "cells": 128, "mean_from_the_stack_with_no_layer": 0.092}, "r2SCAN": {"vacuum_step_hafnia_less_silica_eV": -1.053, "slab_gap_eV": 4.462, "highest_filled_state_shares": {"O": 0.95, "Si": 0.0, "Hf": 0.04, "Zr": 0.0, "Yb": 0.0}, "lowest_empty_state_shares": {"O": 0.14, "Si": 0.0, "Hf": 0.84, "Zr": 0.02, "Yb": 0.0}, "threshold_shift_V": -0.369, "largest_force_left_eV_per_angstrom": 0.811, "dopants": {"Yb": {"effective_coordination_number": 4.85, "oxygen_bond_angstrom": 2.203, "share_of_its_oxygens_on_Si": 0.5, "share_of_its_oxygens_on_Hf": 0.7}, "Zr": {"effective_coordination_number": 4.97, "oxygen_bond_angstrom": 2.054, "share_of_its_oxygens_on_Si": 0.78, "share_of_its_oxygens_on_Hf": 0.33}}, "Si_O_Si_bridges": 40, "oxygens_on_one_Si": 16, "O_O_bonds": 0}, "HSE06_on_that_structure": {"slab_gap_eV": 5.512}, "structure_from_the_learned_potentials": {"cell_angstrom": [10.5, 10.5, 28.0], "elements": "O Si Si Si O O O Si O O O O O O O Si O O Si Si O O Si O O Si O O Si O Si O Si O Si O O O Si O O O O O Si Si O O O Si O O O O Si O O Si O O O O O Si O Si O Si Si Si O O O O Hf O O O Hf Hf O Hf O Hf Hf O O Hf O O O O Hf O O O O Hf Hf O O O Hf O O Hf O O O O Hf O Hf Hf O O Hf Hf Hf O O O O O O O O O Hf O O Hf Hf Hf Hf O O O O Hf O O O O O O O O O Zr Yb Yb O O Zr", "tags": "00010101100101010011101101110001011110000001000010010101011110101100010112121211111222221212111212222222112122211212121121221211112122121122211111111111111", "positions_angstrom": [[7.743, 0.365, 5.648], [9.655, 6.299, 8.267], [7.18, 1.645, 6.524], [8.696, 6.166, 11.184], [1.966, 5.513, 5.851], [2.83, 3.92, 9.81], [10.245, 7.582, 7.482], [2.104, 9.24, 10.42], [0.965, 10.301, 10.866], [6.762, 8.245, 5.454], [7.498, 1.3, 8.102], [9.426, 1.19, 10.294], [8.402, 5.485, 7.617], [4.258, 5.033, 14.475], [0.429, 5.288, 8.189], [8.279, 0.535, 11.199], [3.124, 0.401, 6.875], [3.268, 7.054, 7.613], [2.125, 8.139, 13.971], [2.006, 3.763, 11.178], [5.763, 4.494, 11.131], [9.973, 4.476, 5.897], [5.657, 6.134, 11.093], [7.178, 6.751, 11.134], [5.882, 6.712, 7.442], [0.947, 6.615, 11.838], [7.342, 10.146, 10.199], [5.584, 10.121, 12.827], [1.796, 0.036, 7.745], [5.55, 1.588, 6.324], [4.544, 6.226, 8.2], [1.588, 7.754, 10.866], [3.195, 3.532, 8.291], [9.331, 6.634, 9.778], [10.008, 2.979, 15.343], [7.393, 1.758, 11.846], [8.609, 4.593, 11.554], [1.057, 1.199, 8.639], [6.973, 10.341, 8.65], [4.412, 6.795, 5.315], [4.245, 4.676, 7.817], [9.366, 8.758, 5.463], [4.045, 2.17, 8.4], [2.286, 7.516, 15.45], [7.913, 9.271, 6.043], [8.308, 4.665, 6.22], [7.144, 5.593, 5.416], [2.264, 9.379, 8.79], [2.917, 3.567, 12.501], [2.872, 6.86, 6.035], [5.365, 10.351, 8.292], [4.79, 6.534, 9.785], [7.734, 9.245, 7.692], [3.438, 0.921, 13.419], [6.051, 6.814, 5.83], [1.047, 2.472, 11.011], [7.751, 3.126, 6.194], [3.964, 10.04, 12.73], [0.215, 2.519, 16.77], [4.988, 6.57, 12.496], [0.987, 9.188, 13.696], [1.903, 3.441, 7.279], [9.84, 6.783, 12.215], [0.908, 4.65, 6.756], [1.133, 5.122, 11.291], [5.482, 6.04, 13.984], [0.64, 10.018, 6.774], [0.274, 8.526, 6.283], [4.538, 0.976, 7.442], [0.531, 1.199, 10.184], [1.712, 7.989, 5.645], [8.578, 10.277, 12.609], [8.556, 8.122, 18.166], [2.098, 5.831, 20.864], [7.087, 4.264, 17.129], [10.071, 2.336, 20.657], [0.278, 9.361, 16.774], [2.098, 9.332, 20.867], [2.182, 2.476, 17.763], [4.527, 5.661, 18.527], [0.362, 4.324, 14.77], [7.226, 8.148, 16.104], [2.778, 3.068, 15.778], [3.564, 9.33, 22.264], [6.228, 0.587, 21.162], [7.344, 2.338, 20.865], [4.816, 5.836, 20.68], [6.228, 7.585, 21.163], [9.027, 7.762, 14.915], [4.859, 0.584, 22.637], [2.82, 6.096, 17.516], [7.674, 4.087, 22.681], [9.836, 9.746, 18.507], [5.832, 9.246, 16.873], [0.949, 3.68, 18.976], [7.341, 9.337, 20.868], [0.14, 6.177, 16.782], [3.564, 2.33, 22.264], [8.821, 2.335, 22.245], [10.113, 7.586, 22.612], [7.673, 0.588, 22.68], [10.069, 5.835, 20.657], [3.563, 5.83, 22.262], [4.816, 9.336, 20.681], [0.538, 7.587, 19.009], [9.752, 2.497, 18.644], [2.416, 7.58, 22.681], [5.546, 5.458, 16.902], [2.416, 4.08, 22.68], [4.859, 7.582, 22.638], [0.984, 0.581, 21.145], [6.096, 4.13, 19.038], [1.704, 7.866, 17.344], [0.984, 4.08, 21.142], [0.778, 0.835, 18.955], [2.416, 0.58, 22.685], [9.389, 5.863, 15.225], [8.821, 5.834, 22.245], [9.454, 6.324, 18.454], [3.621, 3.698, 18.424], [10.114, 4.082, 22.613], [5.953, 7.289, 14.878], [10.112, 0.585, 22.613], [4.859, 4.084, 22.639], [5.558, 7.487, 19.016], [4.817, 2.337, 20.682], [5.995, 0.52, 19.121], [3.031, 8.904, 18.179], [5.155, 2.237, 18.505], [3.597, 1.1, 17.968], [2.099, 2.329, 20.867], [4.885, 9.367, 18.531], [0.983, 7.582, 21.143], [8.82, 9.335, 22.245], [3.841, 2.764, 14.033], [7.343, 5.836, 20.866], [3.555, 8.74, 13.591], [8.746, 4.292, 18.455], [7.674, 7.585, 22.679], [6.228, 4.086, 21.163], [10.069, 9.335, 20.657], [1.756, 6.68, 13.258], [8.732, 0.817, 18.256], [9.662, 1.658, 14.507], [8.616, 3.849, 15.65], [3.454, 9.721, 11.203], [8.056, 6.155, 16.716], [6.859, 5.133, 13.816], [5.858, 2.451, 13.808], [7.017, 3.704, 12.366], [2.388, 5.269, 15.518], [9.845, 9.908, 14.669], [6.222, 2.532, 16.869], [7.677, 9.978, 15.172], [6.958, 0.616, 13.723]]}, "structure_after_r2SCAN": {"cell_angstrom": [10.5, 10.5, 28.0], "elements": "O Si Si Si O O O Si O O O O O O O Si O O Si Si O O Si O O Si O O Si O Si O Si O Si O O O Si O O O O O Si Si O O O Si O O O O Si O O Si O O O O O Si O Si O Si Si Si O O O O Hf O O O Hf Hf O Hf O Hf Hf O O Hf O O O O Hf O O O O Hf Hf O O O Hf O O Hf O O O O Hf O Hf Hf O O Hf Hf Hf O O O O O O O O O Hf O O Hf Hf Hf Hf O O O O Hf O O O O O O O O O Zr Yb Yb O O Zr", "tags": "00010101100101010011101101110001011110000001000010010101011110101100010112121211111222221212111212222222112122211212121121221211112122121122211111111111111", "positions_angstrom": [[7.743, 0.365, 5.648], [9.655, 6.299, 8.267], [7.18, 1.645, 6.524], [8.615, 6.266, 11.176], [1.966, 5.513, 5.851], [2.795, 3.92, 9.808], [10.245, 7.582, 7.482], [2.107, 9.305, 10.421], [0.998, 10.39, 10.871], [6.762, 8.245, 5.454], [7.498, 1.3, 8.102], [9.372, 1.136, 10.354], [8.402, 5.485, 7.617], [4.043, 5.081, 14.324], [0.429, 5.288, 8.189], [8.15, 0.545, 11.22], [3.124, 0.401, 6.875], [3.268, 7.054, 7.613], [1.81, 8.327, 13.932], [1.887, 3.843, 11.134], [5.738, 4.574, 11.133], [9.973, 4.476, 5.897], [5.608, 6.211, 11.067], [7.106, 6.87, 11.114], [5.882, 6.712, 7.442], [0.854, 6.715, 11.765], [7.278, 10.133, 10.198], [5.442, 10.23, 12.953], [1.796, 0.036, 7.745], [5.55, 1.588, 6.324], [4.544, 6.226, 8.2], [1.538, 7.833, 10.822], [3.195, 3.532, 8.291], [9.27, 6.639, 9.753], [9.177, 3.089, 15.216], [7.251, 1.82, 11.736], [8.523, 4.72, 11.648], [1.057, 1.199, 8.639], [6.973, 10.341, 8.65], [4.412, 6.795, 5.315], [4.245, 4.676, 7.817], [9.366, 8.758, 5.463], [4.045, 2.17, 8.4], [1.704, 7.692, 15.403], [7.913, 9.271, 6.043], [8.308, 4.665, 6.22], [7.144, 5.593, 5.416], [2.264, 9.379, 8.79], [2.709, 3.666, 12.515], [2.872, 6.86, 6.035], [5.365, 10.351, 8.292], [4.75, 6.575, 9.757], [7.734, 9.245, 7.692], [3.298, 1.086, 13.375], [6.051, 6.814, 5.83], [0.91, 2.574, 10.936], [7.751, 3.126, 6.194], [3.844, 10.16, 12.781], [-0.531, 2.498, 16.529], [4.814, 6.668, 12.392], [0.634, 9.294, 13.58], [1.903, 3.441, 7.279], [9.763, 6.955, 12.138], [0.908, 4.65, 6.756], [1.04, 5.222, 11.22], [5.221, 6.154, 13.892], [0.64, 10.018, 6.774], [0.274, 8.526, 6.283], [4.538, 0.976, 7.442], [0.473, 1.238, 10.173], [1.712, 7.989, 5.645], [8.344, 10.276, 12.633], [7.719, 8.248, 17.952], [1.167, 5.918, 20.704], [6.218, 4.366, 17.066], [9.14, 2.423, 20.497], [-0.442, 9.361, 16.65], [1.168, 9.419, 20.706], [1.399, 2.787, 17.443], [3.65, 5.761, 18.383], [-0.535, 4.425, 14.606], [6.593, 8.358, 16.122], [2.208, 3.33, 15.549], [2.634, 9.417, 22.104], [5.298, 0.674, 21.002], [6.413, 2.426, 20.704], [3.885, 5.924, 20.52], [5.298, 7.672, 21.002], [8.38, 7.768, 14.759], [3.928, 0.671, 22.476], [1.983, 6.062, 17.286], [6.744, 4.174, 22.521], [9.035, 9.836, 18.342], [5.032, 9.315, 16.726], [0.09, 3.745, 18.778], [6.41, 9.424, 20.707], [-0.719, 6.247, 16.711], [2.633, 2.417, 22.104], [7.89, 2.423, 22.085], [9.183, 7.673, 22.451], [6.742, 0.675, 22.52], [9.139, 5.922, 20.497], [2.632, 5.918, 22.102], [3.885, 9.423, 20.521], [-0.356, 7.685, 18.884], [8.947, 2.543, 18.463], [1.485, 7.667, 22.52], [4.708, 5.597, 16.806], [1.486, 4.168, 22.52], [3.929, 7.669, 22.477], [0.054, 0.668, 20.985], [5.223, 4.195, 18.894], [0.866, 7.811, 17.232], [0.054, 4.168, 20.982], [-0.15, 0.857, 18.87], [1.485, 0.667, 22.525], [8.488, 5.863, 15.105], [7.89, 5.922, 22.084], [8.583, 6.376, 18.308], [2.79, 3.85, 18.337], [9.184, 4.169, 22.453], [5.464, 7.406, 14.823], [9.181, 0.672, 22.452], [3.929, 4.171, 22.478], [4.74, 7.575, 18.883], [3.886, 2.424, 20.521], [5.053, 0.61, 18.948], [2.219, 8.833, 18.089], [4.234, 2.326, 18.352], [2.642, 1.311, 17.717], [1.168, 2.416, 20.706], [4.05, 9.398, 18.381], [0.053, 7.669, 20.982], [7.889, 9.422, 22.084], [3.632, 2.904, 14.062], [6.412, 5.923, 20.705], [3.256, 8.948, 13.69], [7.884, 4.333, 18.38], [6.744, 7.672, 22.519], [5.298, 4.173, 21.003], [9.139, 9.422, 20.497], [1.646, 6.814, 13.199], [7.905, 0.894, 18.046], [8.64, 1.92, 14.238], [7.819, 3.851, 15.758], [3.441, 9.756, 11.237], [7.221, 6.214, 16.633], [6.715, 5.362, 13.806], [5.673, 2.628, 13.732], [6.947, 3.738, 12.365], [2.027, 5.459, 15.173], [9.342, 9.628, 14.561], [5.214, 2.716, 16.661], [7.28, 10.112, 15.289], [6.824, 0.839, 13.786]]}, "run_times": ["melt and quench of 2 cells with the learned potential PET-MAD, 64 runs (155 atoms): 2,494 to 3,785 s each on 4 vCPUs (AMD EPYC, Intel Xeon).", "r²SCAN relaxation in VASP, 128 runs (155 atoms): 905 to 5,719 s each on 16 vCPUs (AMD EPYC, Intel Xeon).", "HSE06 single point in VASP, 4 runs (155 atoms): 1,157 to 1,692 s each on 16 vCPUs (AMD EPYC, Intel Xeon)."]}